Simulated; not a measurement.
{"formula": "Ni2B", "space_group": "I4/mcm", "property": "relaxed structure and ground state", "method": {"name": "optB88-vdW", "program": "VASP 6.6.1", "in_general": "The crystal is relaxed with density functional theory in VASP, a plane-wave PAW code, using optB88-vdW, a nonlocal van der Waals functional, with spin. DFT starts from a learned potential's guess (PET-MAD or PET-OMat) where that lies near the starting structure, and from the starting structure too where the guess goes far. A few collinear magnetic orders are tried wherever a moment survives, and the relaxation keeps the starting symmetry unless such an order lowers it. All this is at 0 K, for perfectly ordered crystals, without zero-point energy, spin–orbit coupling or a Hubbard U. VASP gives the energies, forces and stresses, and our own optimiser moves the atoms and the cell, with the stress corrected for the finite cutoff."}, "structure": {"cell": {"a": 4.967, "c": 4.295}, "sites": [["Ni", "8h", 0.1705, 0.6705, 0], ["B", "4a", 0, 0, 0.25]], "relaxed_in": "optB88-vdW", "starting_structure": "a measured one from the Crystallography Open Database", "before_relaxation": {"space_group": "I4/mcm", "cell": {"a": 4.991, "c": 4.247}, "sites": [["Ni", "8h", 0.1677, 0.6677, 0], ["B", "4a", 0, 0, 0.25]]}}, "values": {"volume_Å3_per_atom": 8.83, "density_g_per_cm3": 8.04, "formation_energy_eV_per_atom": -0.238, "band_gap_eV": 0.0, "magnetic_order": "none"}, "measured": ["Measured at an unlisted temperature: a = 4.991 Å and c = 4.247 Å (Havinga et al., Journal of the Less Common Metals, 1972; COD 1511265). The relaxed volume is 0.2% larger. In the measured cell, the relaxed fractional coordinates put every atom within 0.02 Å of its measured place."], "notes_on_the_results": {"notes": ["Relaxed Ni₂B: space group I4/mcm, 6 atoms in the primitive cell, 8.83 Å³ per atom, 8.04 g/cm³", "Neighbours: Ni has 4 B at 2.13 Å and 11 Ni at 2.39 to 2.73 Å. B has 8 Ni at 2.13 Å and 2 B at 2.15 Å.", "Formation energy: −0.238 eV per atom, from ferromagnetic fcc Ni (space group Fm-3m) and α-rhombohedral B (space group R-3m).", "Magnetism: no moments. No lower state came from starting with parallel spins.", "Band gap (optB88-vdW): none, so it is a metal. The density of states at the Fermi level, averaged over about 0.1 eV, is 0.62 per eV per atom."]}, "run_times": {"this_calculation": ["VASP, optB88-vdW single point, 5 runs (6 atoms): from 26 s (8×8×8 k-mesh, light settings) to 49 s (864 k-points) on 16 vCPUs, summing to 3.5 min.", "The learned potential PET-OMat, finite-difference Hessian to precondition DFT's relaxation (6 atoms): 9 s on 4 vCPUs (AMD EPYC).", "VASP, optB88-vdW relaxation (6 atoms, 7×7×7 k-mesh, 3 steps): 92 s on 16 vCPUs (AMD EPYC).", "VASP, optB88-vdW single point with band energies (6 atoms, 768 k-points, bands at 216 k-points): 70 s on 16 vCPUs (Intel Xeon).", "Together these used 99 vCPU-minutes."]}}